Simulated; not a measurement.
{"formula": "Pt2Cu2Zn7", "space_group": "Imm2", "property": "Bader charges", "method": {"name": "r²SCAN, with Bader's analysis of the density", "program": "our DFT code", "known_error": "In our tests on over 100 crystals, our DFT code's and VASP's mean charges of an element differed by 0.01 e in the median, and by about 0.3 e at most, in perchlorates, where our DFT code's match a calculation with all the electrons."}, "notes": ["Sites are numbered by element in the order of the structure's list, and are given only where an element's atoms differ by 0.05 e or more.", "A Bader charge is not an oxidation state: in a salt it's usually smaller, and in an alloy it also counts how the atoms share the space.", "Our own script averages the atoms' charges, and gives any maximum of the density on a bond between two like atoms of a non-metal or metalloid to those atoms.", "Electrons between the atoms, as in an electride, count as an atom's unless the density has a maximum there.", "The values leave out spin–orbit coupling."], "caution": "The crystal's structure or ground state is in some doubt; see the notes after the results.", "values": {"mean_charges_e": {"Pt": -1.09, "Cu": -0.09, "Zn": 0.34}, "charges_of_unlike_sites_e": {"Zn1": 0.27, "Zn2": 0.31, "Zn3": 0.35, "Zn4": 0.39}, "mean_basin_volumes_Å3": {"Pt": 20.6, "Cu": 12.8, "Zn": 12.5}}, "structure": {"cell": {"a": 4.144, "b": 10.528, "c": 7.092}, "sites": [["Pt", "4d", 0, 0.2314, 0], ["Cu", "2a", 0, 0, 0.2851], ["Cu", "2b", 0, 0.5, 0.0019], ["Zn", "2a", 0, 0, 0.9325], ["Zn", "4d", 0, 0.1275, 0.5871], ["Zn", "4d", 0, 0.3502, 0.314], ["Zn", "4d", 0, 0.3711, 0.694]], "relaxed_in": "r²SCAN", "starting_structure": "a calculated one from the Alexandria database"}, "ground_state": {"method": "r²SCAN", "program": "our DFT code", "energy_above_hull_meV_per_atom": 46, "magnetic_order": "none"}, "notes_on_the_results": {"notes": ["The remaining notes are on the crystal's structure and ground state.", "The crystal's relaxation moved far from the starting structure."]}, "run_times": {"this_property": ["Our DFT code, r²SCAN single point with Bader charges (11 atoms, 576 k-points): 89 s on 4 vCPUs (AMD EPYC)."]}}